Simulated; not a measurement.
{"formula": "Y2Te", "space_group": "C2/m", "property": "magnetic ground state among collinear orders", "method": {"name": "r²SCAN+rVV10", "program": "dft", "known_error": "On metals with no moment on V to Ni or in an f shell in our tests, it told rightly whether a magnet has a net moment or is an antiferromagnet in 4 of 7, gave moments to 7 of 18 that have no magnetic order, and made weak magnets' moments several times too large. Its competing phases and elements may have used any of our builds. Put on one zero, their energies agreed within 0.13 meV per atom in nine of ten, but about one magnetic run in fifty ended in another state."}, "notes": ["The moments are spins alone, and a site's is that within a sphere whose radius is about 0.4 of its atom's shortest bond.", "A label such as Y1 counts that element's sites, in the structure's order.", "The values with spin–orbit coupling rest on a further run, with no atom moved and the spins started along c. All the others leave it out.", "r²SCAN+rVV10 can give a metal moments that are too large, or that the real one lacks, and can choose the wrong order."], "caution": "Some of these results are doubtful; see the notes after them.", "structure": {"cell": {"a": 14.874, "b": 3.969, "c": 6.361, "beta": 111.37}, "sites": [["Y", "4i", 0.0048, 0, 0.2579], ["Y", "4i", 0.3107, 0, 0.3341], ["Te", "4i", 0.3593, 0, 0.8843]], "relaxed_in": "r²SCAN+rVV10", "starting_structure": "a calculated one from the Alexandria database"}, "values": {"magnetic_order": "antiferromagnetic", "kind_of_order_is_decided_in_this_method": true, "net_moment_μB_per_formula_unit": 0.0, "site_moments_μB": {"Y1": [0.27, -0.27], "Y2": [0.05, -0.05]}, "with_spin_orbit": {"sizes_of_spin_moments_μB": {"Y": {"from": 0.06, "to": 0.27}}}, "without_it_on_the_same_k_points": {"sizes_of_spin_moments_μB": {"Y": {"from": 0.06, "to": 0.27}}}, "list_of_orders": [{"order": "the ground state's order (spins opposed in all of the Y1–Y1 pairs at 3.14 Å, none at 3.97 Å and none at 7.06 Å)", "energy_meV_per_magnetic_atom": -9.7}, {"order": "spins opposed in all of the Y1–Y1 pairs at 3.14 Å, none at 3.97 Å and all at 7.06 Å", "energy_meV_per_magnetic_atom": -7.7}, {"order": "spins opposed in all of the Y1–Y1 pairs at 3.14 Å, all at 3.97 Å and half at 7.06 Å", "energy_meV_per_magnetic_atom": -3.1}, {"order": "spins opposed in half of the Y1–Y1 pairs at 3.14 Å, half at 3.97 Å and half at 7.06 Å", "energy_meV_per_magnetic_atom": -2.1}, {"order": "parallel spins", "energy_meV_per_magnetic_atom": 0}]}, "ground_state": {"method": "r²SCAN+rVV10", "program": "dft", "energy_above_hull_meV_per_atom": 41}, "notes_on_the_results": {"notes": ["By their coarse meshes of k-points, the list's energies can be several meV off.", "Another structure of this formula, one built by analogy with a form of Dy₂Te, in space group Pnma, lies 40 meV per atom below the crystal.", "Spins are opposed in all of the Y1–Y1 pairs at 3.14 Å and in none at 3.23 Å.", "This is the lowest state found from 14 collinear starts. The list's distances and energies, per magnetic atom, are from rougher runs with fewer k-points, on the structure relaxed from parallel spins. With the two compared states relaxed and with the full k-points, this state lies 9.7 meV per magnetic atom below parallel spins. The list leaves out further states, from −1.3 up. The atoms that count as magnetic here are half of the Y."]}}